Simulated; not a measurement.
{"formula": "Ba2YV3O11", "space_group": "P2_1/c", "property": "band gap", "method": {"name": "HSE06, without phonons or spin–orbit coupling, but for the values that name the coupling", "program": "dft"}, "notes": ["HSE06's band edges were sought on its k-mesh, at points where the ground state's bands lie at or near their edges, and where its own levels pointed to a narrower gap. So a place that symmetry doesn't fix is usually taken from those bands, and is only rough.", "Coordinates of k are in the reciprocal axes of the conventional cell."], "values": {"band_gap_eV": 5.07, "gap_type": "direct", "valence_top_at": "near k = (0, 0.45, 0)", "conduction_bottom_at": "near k = (0, 0.45, 0)", "least_direct_gap_eV": 5.07, "band_gap_with_spin_orbit_eV": 5.07}, "structure": {"cell": {"a": 12.334, "b": 7.672, "c": 11.171, "beta": 104.03}, "sites": [["Ba", "4e", 0.0535, 0.2445, 0.3916], ["Ba", "4e", 0.2735, 0.7252, 0.9462], ["Y", "4e", 0.4888, 0.0099, 0.2177], ["V", "4e", 0.181, 0.0166, 0.1752], ["V", "4e", 0.1911, 0.022, 0.6776], ["V", "4e", 0.4074, 0.2449, 0.9802], ["O", "4e", 0.1068, 0.5607, 0.7708], ["O", "4e", 0.1191, 0.5618, 0.0436], ["O", "4e", 0.1218, 0.5588, 0.5352], ["O", "4e", 0.1325, 0.5541, 0.286], ["O", "4e", 0.1645, 0.2518, 0.6684], ["O", "4e", 0.2877, 0.1455, 0.449], ["O", "4e", 0.3141, 0.5589, 0.723], ["O", "4e", 0.3271, 0.5434, 0.2079], ["O", "4e", 0.3865, 0.0297, 1.0029], ["O", "4e", 0.4801, 0.2317, 0.3634], ["O", "4e", 0.4927, 0.2006, 0.6233]], "relaxed_in": "r²SCAN", "starting_structure": "a calculated one from the Materials Project"}, "ground_state": {"method": "r²SCAN", "program": "dft", "energy_above_hull_meV_per_atom": 8, "band_gap_eV": 3.86, "magnetic_order": "none"}, "notes_on_the_results": {"notes": ["Spin–orbit coupling doesn't change the gap in r²SCAN on this structure, and so is taken not to change HSE06's."], "on_the_method": {"known_error": "In our tests on 35 oxides of early transition metals to which it gave over 4 eV, HSE06's gap was always wider than the measured one, mostly an edge of absorption, by 1.0 eV on average."}}, "run_times": {"this_property": ["HSE06 single point with band energies (68 atoms, 9 k-points, bands at 9 k-points): 88 s on 32 vCPUs (AMD EPYC).", "r²SCAN+SOC single point with band energies (68 atoms, 12 k-points, with a search for the band edges over many further k-points): 2.8 min on 16 vCPUs (Intel Xeon).", "Together these used 92 vCPU-minutes.", "Of these, the runs added for a study of the band edges with spin–orbit coupling (methods run: r²SCAN+SOC) used 45 vCPU-minutes.", "A calculation may also rest on runs that weren't added for it."]}}